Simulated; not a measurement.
{"formula": "Ba4P2S", "space_group": "Fd-3m", "property": "lattice thermal conductivity", "of": {"temperature_K": 300}, "method": {"name": "the phonons' Boltzmann equation with three-phonon, four-phonon and isotope scattering, and wave-like tunnelling between branches, on forces from r²SCAN+rVV10", "program": "The DFT code, phono3py 4.13 and FourPhonon 1.3, with our own scripts for the force constants", "known_error": "In our test of r²SCAN near 300 K on 44 crystals that are bonded in three dimensions, it lay typically 13% above single crystals' measured values and 50% above polycrystals', and one in ten was off by a factor of 2."}, "notes": ["The crystal is taken as perfectly ordered, and any mixing of its elements on one kind of site, as in a solid solution, would usually lower the conductivity, and greatly if their masses differ widely.", "The conductivity is a mean over directions, for the perfect lattice as it is at 0 K, whether or not that survives to this temperature.", "The force constants were fitted to the forces in 44 randomly displaced supercells, with Born charges found by perturbation theory with r²SCAN.", "The strongest bonds set the cubic forces' share, which says little of a loosely held atom.", "The carriers' medians are weighted by the heat that each mode carries, and that of the free path needn't be the product of the other two. These medians follow whichever modes still carry the heat, so more scattering can raise them.", "Branches are counted from the lowest at each wavevector.", "The phonons' mesh has 729 wavevectors, and a listed mode's share of the heat is that of all its equivalent wavevectors together. The modes nearest Γ also stand for the longer waves that the mesh misses, so their shares, and those of the lowest frequencies, depend on the mesh.", "Tunnelling between branches is in the conductivity, and is left out of the shares of the heat and of the medians.", "Wavevectors q are in the reciprocal axes of the conventional cell.", "The remaining notes are on the crystal's structure and ground state.", "The gap in r²SCAN+rVV10 is typically 20 to 30% too narrow, by our tests."], "caution": "The crystal's structure or ground state is in some doubt; see the notes after the results.", "values": {"conductivity_W_per_m_K": 2.3, "isotopically_pure_conductivity_W_per_m_K": 2.3, "conductivity_in_100_nm_grains_W_per_m_K": 1.7, "frequency_below_which_heat_is_carried_in_100_nm_grains_cm-1": {"50%": 44, "90%": 97}, "percent_of_heat_by_the_lowest_three_branches_in_100_nm_grains": 43, "lattice_thermal_diffusivity_mm2_per_s": 2.3, "isochoric_heat_capacity_MJ_per_m3_K": 0.96, "heat_carriers": {"median_free_path_nm": 25, "median_speed_km_per_s": 1.6, "median_lifetime_ps": 14, "percent_of_heat_capacity_that_carries_half_the_heat": 2.9}, "frequency_below_which_heat_is_carried_cm-1": {"50%": 33, "90%": 87}, "percent_of_heat_by_frequency_cm-1": {"0 to 20": 28, "20 to 40": 30, "40 to 60": 19, "60 to 80": 11, "80 to 100": 6, "100 to 120": 3, "over 120": 3}, "percent_of_heat_by_branch": {"1": 15, "2": 22, "3": 18, "4": 1, "5": 9, "6": 8, "7 to 42": 28}, "modes_that_carry_the_most_heat": [{"branch": 3, "at": "q = (1/9, 1/9, 1/9)", "equivalent_wavevectors": 8, "frequency_cm-1": 17, "speed_km_per_s": 3.4, "lifetime_ps": 72, "percent_of_heat": 5.8}, {"branch": 3, "at": "q = (1/3, 1/9, 1/9)", "equivalent_wavevectors": 24, "frequency_cm-1": 29, "speed_km_per_s": 3.0, "lifetime_ps": 24, "percent_of_heat": 3.2}, {"branch": 3, "at": "q = (2/9, 0, 0)", "equivalent_wavevectors": 6, "frequency_cm-1": 17, "speed_km_per_s": 3.0, "lifetime_ps": 60, "percent_of_heat": 2.6}, {"branch": 3, "at": "q = (2/9, 2/9, 0)", "equivalent_wavevectors": 12, "frequency_cm-1": 26, "speed_km_per_s": 3.1, "lifetime_ps": 30, "percent_of_heat": 2.4}, {"branch": 1, "at": "q = (1/3, 1/9, 1/9)", "equivalent_wavevectors": 24, "frequency_cm-1": 12, "speed_km_per_s": 1.7, "lifetime_ps": 42, "percent_of_heat": 1.9}, {"branch": 2, "at": "q = (1/3, 1/3, 1/9)", "equivalent_wavevectors": 24, "frequency_cm-1": 19, "speed_km_per_s": 1.8, "lifetime_ps": 42, "percent_of_heat": 1.9}, {"branch": 2, "at": "q = (5/9, 1/3, 1/9)", "equivalent_wavevectors": 48, "frequency_cm-1": 25, "speed_km_per_s": 1.6, "lifetime_ps": 24, "percent_of_heat": 1.6}, {"branch": 2, "at": "q = (2/9, 2/9, 0)", "equivalent_wavevectors": 12, "frequency_cm-1": 13, "speed_km_per_s": 1.7, "lifetime_ps": 72, "percent_of_heat": 1.6}], "heat_capacity_weighted_anharmonic_linewidth_percent_of_frequency": 2.7, "cubic_forces_at_classical_thermal_displacements_percent_of_harmonic": 22, "four_phonon_percent_of_heat_carrying_phonons_scattering": 6, "tunnelling_percent_of_conductivity": 8}, "structure": {"origin_choice": 2, "cell": {"a": 13.28}, "sites": [["Ba", "32e", 0.2395, 0.2395, 0.2395], ["P", "16c", 0, 0, 0], ["S", "8b", 0.375, 0.375, 0.375]], "relaxed_in": "r²SCAN+rVV10", "starting_structure": "a calculated one from the Alexandria database"}, "ground_state": {"method": "r²SCAN+rVV10", "program": "dft", "energy_above_hull_meV_per_atom": 153, "magnetic_order": "none"}, "notes_on_the_results": {"notes": ["The conductivity would be 6% higher without four-phonon scattering, and 4% lower in the relaxation-time approximation.", "Our own correction for the longest sound waves, which phono3py's mesh samples poorly, gives 7% of the conductivity.", "The grains' walls are taken to scatter every phonon. The conductivity in grains includes 0.18 W/(m K) of tunnelling, which was calculated again with the walls' scattering added to the modes' widths.", "Tunnelling isn't calculated again for the mean values without four-phonon scattering and with one isotope of each element, but is held at 0.19 W/(m K).", "By the fitted force constants, the lowest optical mode at Γ is 36 cm⁻¹, with 83% of its kinetic energy on Ba and 17% on P; and the lowest mode of the waves that double the cell, at L, is 21 cm⁻¹, moving the atoms mostly across the wavevector, with 87% of its kinetic energy on Ba and 10% on P. Under 40 cm⁻¹ the fit can be off by tens of cm⁻¹, and can hide a weak instability. A mode can be low because its atoms are heavy, so these shares needn't show which atom is held most loosely.", "A separate calculation of its harmonic spectrum, by frozen waves, found no imaginary mode at its own wavevectors.", "The remaining notes are on the crystal's structure and ground state.", "The crystal lies 153 meV per atom above another structure of this formula, one from our own calculations in space group I-42d."]}, "run_times": {"this_property": ["Drawing of randomly displaced supercells: 1 s on 4 vCPUs (AMD EPYC).", "r²SCAN+rVV10 single point, 48 runs: from 6 s (42 atoms, 4 k-points) to 44 s (70 atoms, 9 k-points) on 16 vCPUs (AMD EPYC), summing to 13 min.", "r²SCAN DFPT permittivity and Born charges with their ground state (14 atoms, 4×4×4 k-mesh, further k-points of its own for the field's response): 16 s on 16 vCPUs (AMD EPYC).", "phono3py and FourPhonon, phonon Boltzmann transport with three-phonon scattering and randomly sampled four-phonon processes, after a fit of force constants to given forces (14 atoms, 729 three-phonon q-points): 2.0 min on 16 vCPUs (AMD EPYC).", "Together these used 4.1 vCPU-hours."]}}